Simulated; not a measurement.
{"formula": "CsNa2SbCl6", "space_group": "R3", "property": "spin–orbit splittings at the band edges", "method": {"name": "r²SCAN with spin–orbit coupling", "program": "dft", "known_error": "In our tests on 11 semiconductors with no atom heavier than tellurium, r²SCAN's split-off energies were typically 5% under the measured ones (in Carrier and Wei, arXiv:cond-mat/0403409), while its gaps are usually too narrow, and its spin splittings have had only one test against measurement (Sakano et al., arXiv:1205.3005)."}, "notes": ["The bands, and so the gap, were made self-consistent with spin–orbit coupling, with no atom moved.", "Coordinates of k are in the reciprocal axes of the conventional cell.", "The remaining notes are on the crystal's structure and ground state.", "The gap of a halide in r²SCAN+rVV10 is typically 25 to 35% too narrow, by our tests.", "With spin–orbit coupling a gap in r²SCAN+rVV10 is usually too narrow, so it needn't be nearer the real one than the gap without."], "values": {"r²SCAN_gap_without_the_coupling_eV": 3.9, "r²SCAN_gap_with_the_coupling_eV": 3.66, "valence_top_at": "near k = (0.36, −0.28, 0.1)", "conduction_bottom_at": "near k = (0, 0.06, 1.44)", "valence_spin_splitting_meV": 12, "conduction_split_off_energy_eV": 0.55, "conduction_spin_splitting_meV": 22, "conduction_spin_splitting_coefficient_α_eV_Å": 0.2}, "structure": {"cell": {"a": 7.203, "c": 19.194}, "sites": [["Cs", "3a", 0, 0, 0], ["Na", "3a", 0, 0, 0.216], ["Na", "3a", 0, 0, 0.7435], ["Sb", "3a", 0, 0, 0.5476], ["Cl", "9b", -0.0078, 0.3301, 0.1452], ["Cl", "9b", 0.1326, 0.7784, 0.3022]], "relaxed_in": "r²SCAN+rVV10", "starting_structure": "a calculated one from the Alexandria database"}, "ground_state": {"method": "r²SCAN+rVV10", "program": "dft", "energy_above_hull_meV_per_atom": 55, "magnetic_order": "none"}, "notes_on_the_results": {"notes": ["Without the coupling, the conduction edge at the zone-boundary point k = (0, 0, 1.5) has three levels within 291 meV. With it, the second pair of levels there lies 518 meV higher than the first, and the third 697 meV higher. That fits one threefold level which the crystal field has split, with a split-off energy of 551 meV, though the levels' orbitals weren't examined.", "Without the coupling, the valence edge isn't a threefold level that lies clear of the other bands, so it gets no split-off energy.", "Spins at the valence edge: the band's two branches lie 12 meV apart. The edge is a valley away from the k-points at which time reversal makes them meet, so it has no linear coefficient.", "Spins at the conduction edge: the band's two branches lie 22 meV apart. The edge lies 0.059 Å⁻¹ from the zone-boundary point k = (0, 0, 1.5), where time reversal makes them meet, and 4.4 meV lower than the band there. Near that point they part by 2αk, with a linear coefficient α of 0.20 eV Å across [0 0 1] and next to nothing along it. The spins mix Rashba's pattern with a radial one. Their component along any one axis makes up at most 50% of their squared length, with each direction of k weighted by its splitting squared. Rashba's pattern makes up 26% of the spins' squared length, with the same weights."]}, "run_times": {"this_property": ["r²SCAN single point, 2 runs (10 atoms): 9 s (50 k-points) and 14 s (5×5×5 k-mesh) on 4 vCPUs (Intel Xeon).", "r²SCAN single point with band energies, 3 runs (10 atoms, 50 k-points): from 13 s (bands at 15 k-points) to 21 s (bands at 42 k-points) on 4 vCPUs (Intel Xeon), summing to 49 s.", "r²SCAN+SOC single point with band energies (10 atoms, 50 k-points, with a search for the band edges over many further k-points): 32 s on 16 vCPUs (Intel Xeon).", "Together these used 13 vCPU-minutes."]}}